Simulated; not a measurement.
{"formula": "CrFeCo2", "space_group": "Imm2", "property": "altermagnetism and spin splitting", "method": {"name": "r²SCAN", "program": "dft", "known_error": "Its classing of a given order agreed with a second analysis for all 137 antiferromagnets in our tests, so it is as sure as the calculated order and structure."}, "notes": ["These values belong to the calculated collinear order, which may well not be the real one, and another order would have others.", "The remaining notes are on the crystal's structure and ground state.", "r²SCAN puts the magnetic metals Cr, Fe and Co too low in energy beside many of their compounds, so one that has been made can seem unstable, most of all where that element is among its competing phases.", "r²SCAN can give a metal moments that are too large, or that the real one lacks, and can choose the wrong order."], "caution": "The crystal's structure or ground state is in some doubt; see the notes after the results.", "structure": {"cell": {"a": 2.921, "b": 3.993, "c": 7.96}, "sites": [["Cr", "2a", 0, 0, 0], ["Fe", "2b", 0, 0.5, 0.246], ["Co", "2a", 0, 0, 0.504], ["Co", "2b", 0, 0.5, 0.7534]], "relaxed_in": "r²SCAN", "starting_structure": "a calculated one from the Alexandria database"}, "values": {"is_altermagnet": false, "largest_spin_moment_within_a_sphere_μB": 2.92}, "ground_state": {"method": "r²SCAN", "program": "dft", "energy_above_hull_meV_per_atom": 232, "magnetic_order": "antiferromagnetic", "kind_of_order_is_decided_in_this_method": false}, "notes_on_the_results": {"notes": ["In the calculated order, spins are parallel out to 2.42 Å, and opposed in all of the Co1–Co2 pairs at 2.47 Å and in none of the Co1–Cr pairs at 2.47 Å. An element's sites are numbered as they come in the structure. The real crystal's pattern can be another.", "It isn't an altermagnet, since a translation takes one spin's atoms to the other's, which makes the two spins' bands the same at every k-point. None of the orders that were searched is one.", "The remaining notes are on the crystal's structure and ground state.", "The crystal's relaxation began in space group I-4m2 with 4 atoms in the primitive cell, and didn't keep that symmetry.", "The magnetic order is undecided, since the runs disagree on how the lowest states rank."]}}